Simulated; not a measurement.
{"formula": "BaHgGeSe4", "space_group": "Ama2", "property": "large polarons", "method": {"name": "r²SCAN+rVV10, by Fröhlich's model and Feynman's solution of it, from the band masses, the Born charges and the vibrations at Γ, with the response to a field in r²SCAN", "program": "dft", "known_error": "In our tests on six simple semiconductors and halides, the electrons' coupling lay within 20% of the value that follows from measurements in five (listed by Devreese, arXiv:cond-mat/0004497) and was half of it in CuCl (whose measured phonon we took from memory), and holes, edges of d or f bands and compounds of Pb, Bi or Po weren't tested."}, "notes": ["Spin–orbit coupling is left out. Where an edge is made of the levels of Hg or Se, other than s levels, it can change that carrier's mass severalfold, and the other values change with the mass.", "Masses are in electron masses, at the polar phonons' energy from each band edge, and α is the Fröhlich coupling. The model leaves out short-range forces, which can trap a carrier whatever its α.", "Here k is in the reciprocal vectors of the cell that is given.", "The remaining notes are on the crystal's structure and ground state.", "The gap in r²SCAN+rVV10 is typically 20 to 30% too narrow, by our tests."], "caution": "Some of these results are doubtful; see the notes after them.", "values": {"electron_frohlich_coupling": null, "electron_polaron_binding_meV": null, "electron_polaron_mass_m_e": null, "hole_frohlich_coupling": null, "hole_polaron_binding_meV": null, "hole_polaron_mass_m_e": null, "mean_longitudinal_polar_phonon_meV": null}, "structure": {"cell": {"a": 11.247, "b": 11.048, "c": 6.732}, "sites": [["Ba", "4a", 0, 0, 0], ["Hg", "4b", 0.25, 0.1703, 0.4333], ["Ge", "4b", 0.25, 0.2837, 0.9789], ["Se", "4b", 0.25, 0.0985, 0.7939], ["Se", "4b", 0.25, 0.4383, 0.745], ["Se", "8c", 0.0826, 0.2721, 0.1927]], "relaxed_in": "r²SCAN+rVV10", "starting_structure": "a measured one from the Crystallography Open Database"}, "ground_state": {"method": "r²SCAN+rVV10", "program": "dft", "energy_above_hull_meV_per_atom": 0, "magnetic_order": "none"}, "notes_on_the_results": {"notes": ["A polar vibration is so soft that the coupling depends on small errors in the forces. The lowest polar one lies at 18 cm⁻¹, and its kinetic energy is 65% Hg and 20% Se. Adding (2.5 meV)² to the square of each vibration's energy changes the coupling by more than our limit of 8%.", "ε∞ is 6.32 and ε₀ is 13.2, and 1/ε∞ − 1/ε₀, as a mean over directions, is 0.0830. The longitudinal polar modes that screen most lie between 4 and 37 meV. One mean stands for them only roughly. Of all this, only ε∞ counts as a value.", "Electrons, at the zone-boundary point k = (0, 1, 0): the conductivity mass is 0.45, and α uses ⟨√m⟩² = 0.45. Summed over the polar modes, α is 1.96, and with a mean phonon of 13 meV the length √(ħ/2mω) is 25.2 Å. The polaron is bound by 26.6 meV, and its mass is 0.66. None of these numbers for the electrons counts as a value, since they rest on that soft vibration.", "Holes, at the zone-boundary point k = (0, 1, 0): the conductivity mass is 0.73, and α uses ⟨√m⟩² = 0.87. Summed over the polar modes, α is 2.76, and with a mean phonon of 13 meV the length √(ħ/2mω) is 18.4 Å. The polaron is bound by 37.0 meV, and its mass is 1.5. With the band's anisotropy, the coupling is taken to add to the polaron's mass as α = 3.35 would in a round band. By direction and band, the masses run from about 0.36 to 2.4 or more, so one mass stands for them only roughly. None of these numbers for the holes counts as a value, since they rest on that soft vibration.", "The lowest vibration at Γ, at 18 cm⁻¹, is too near zero to tell whether the crystal would distort."]}, "run_times": {"this_property": ["r²SCAN+rVV10 finite-difference Γ-point phonons with their ground state (14 atoms, 48 k-points): 3.2 min on 16 vCPUs (AMD EPYC).", "r²SCAN DFPT permittivity and Born charges with their ground state (14 atoms, 48 k-points, further k-points of its own for the field's response): 68 s on 16 vCPUs (AMD EPYC).", "r²SCAN+rVV10 single point with band energies (14 atoms, 24 k-points, bands at 56 k-points): 21 s on 16 vCPUs (AMD EPYC).", "Together these used 75 vCPU-minutes."]}}